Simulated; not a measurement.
{"formula": "BaAl2P2", "space_group": "P2_1/c", "property": "refractive index and optical absorption", "method": {"name": "r²SCAN by independent particles, moved to HSE06's gap, without excitons, local fields, phonons or spin–orbit coupling", "program": "dft", "known_error": "In our tests on 54 crystals with direct gaps over 1.2 eV, it missed the refractive index measured below the gap by 3% on average, while Abbe numbers were about a quarter too high, and absorption near the edge was often only half the measured."}, "notes": ["The onsets share the error of HSE06's gap. In our tests on 150 semiconductors to which it gave 1 to 4 eV, HSE06 missed the measured gap by 0.3 eV on average, and was up to about 1 eV too narrow in ionic ones.", "Coordinates of k are in the reciprocal axes of the conventional cell.", "The remaining notes are on the crystal's structure and ground state.", "The gap in r²SCAN is typically 20 to 30% too narrow, by our tests."], "caution": "Some of these results are doubtful; see the notes after them.", "values": {"refractive_index_at_long_wavelengths": 3.08, "electronic_permittivity": 9.46, "refractive_index_at_589_nm": 3.78, "refractive_index_at_589_nm_by_polarisation": {"nearly perpendicular to the bc plane": 3.57, "at 6° from c": 3.83, "along b": 3.93}, "birefringence_at_long_wavelengths": 0.135, "birefringence_at_589_nm": 0.362, "abbe_number": null, "onset_of_direct_absorption_at_1_per_μm_eV": 1.74, "onset_above_band_gap_eV": 0.18, "onset_of_direct_absorption_at_10_per_μm_eV": 2.22, "direct_absorption_at_589_nm_per_μm": 6.1, "efficiency_of_an_ideal_solar_cell_0.5_μm_thick_by_direct_absorption_percent": 25.4}, "structure": {"cell": {"a": 7.476, "b": 9.712, "c": 7.412, "beta": 115.18}, "sites": [["Ba", "4e", 0.0818, 0.0985, 0.2741], ["Al", "4e", 0.4373, 0.7131, 0.8788], ["Al", "4e", 0.4428, 0.0057, 0.769], ["P", "4e", 0.2388, 0.6797, 0.0613], ["P", "4e", 0.298, 0.1179, 0.9655]], "relaxed_in": "r²SCAN", "starting_structure": "a guess, made by putting other elements into another crystal's structure, and relaxing or resizing it with learned potentials"}, "ground_state": {"method": "r²SCAN", "program": "dft", "energy_above_hull_meV_per_atom": 19, "magnetic_order": "none"}, "notes_on_the_results": {"notes": ["Every transition is moved up by 0.27 eV, which makes the least direct gap 1.64 eV, as in HSE06. The band gap in HSE06 is 1.56 eV, and without phonons nothing is absorbed between the two.", "The transition across r²SCAN's least direct gap, at a point near k = (0.25, 0.06, −0.06), is weak: its Kane energy 2|p|²/m is 0.24 eV, as a mean over polarisations. The first transition at that point whose mean Kane energy is 1 eV or more lies 0.82 eV higher.", "Some polarisation reaches 1 per μm at 1.65 eV, and at 1.89 eV all of them do, a spread of 0.24 eV. The first polarisation lies nearly perpendicular to the ab plane and the last nearly perpendicular to the bc plane, 55° apart.", "Up to 9 eV, the mean ε₂, smoothed, has a peak of 15 at 4.8 eV.", "Light of 589 nm lies above the direct gap, so the index there is the real part of a complex one, which we haven't tested and which can change fast with the wavelength. The mean index rises by 0.1068 from 656 to 486 nm, for an Abbe number of 26.1, which doesn't count, since the crystal absorbs at or near those wavelengths.", "Sunlight (AM1.5G) offers 26.8 mA/cm² above the band gap of 1.56 eV, of which a film 500 nm thick on a mirror, with no reflection at its front, absorbs 21.9 by direct transitions. With only the radiative loss of a perfect absorber with that gap, a film's efficiency would be 25.4%.", "The remaining notes are on the crystal's structure and ground state.", "Learned potentials relaxed some other structures of this formula and put them higher, and DFT didn't calculate them, so one may still be lower."]}, "run_times": {"this_property": ["HSE06 single point with band energies (20 atoms, 45 k-points, bands at 11 k-points): 34 s on 32 vCPUs (AMD EPYC).", "r²SCAN single point with independent-particle optics, 2 runs (20 atoms, 45 k-points): 32 s (1 k-point for the optics, 50 empty bands) and 8.8 min (110 empty bands) on 4 vCPUs (AMD EPYC).", "Together these used 55 vCPU-minutes."]}}